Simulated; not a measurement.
{"step": "MoCp2Cl2* → MoCpCl2* + (Cp)*", "covered_by": "C2H5*, 6 in the cell, or 3.4 a nm²", "abbreviations": {"Cp": "cyclopentadienyl, C5H5"}, "face": "Mo(110)", "about": "Part of a network of reactions for the thermal atomic layer deposition of Mo on itself. The slab was cut from the crystal at rev-vdW-DF2's lattice (a = 3.149 Å), and is 6.7 Å thick, with its lowest 50% of atoms held. In rev-vdW-DF2's tests of this slab with Cl, CO and an adatom, a finer k-mesh than the energies' moved an energy of adsorption by up to 0.03 eV (1.5%), a wider cell (where the site was the same) by 0.02 eV (0.8%), and more held layers by 0.02 eV (0.9%), where the percentages are of those energies' mean size. ", "method": "Plane-wave PAW DFT in our DFT code. rev-vdW-DF2 made the structures and vibrations, from starts that learned potentials proposed, and r²SCAN+rVV10, optB88-vdW and RPBE are single points on those structures. optB88-vdW is close kin to rev-vdW-DF2, so their agreement shows little. RPBE has no dispersion, so it binds large fragments too weakly, to the slab and to each other. A star marks what is adsorbed. Energies are electronic, with no zero-point energy unless they say so. PET-MAD ran with D3 dispersion. The slab is Mo100, with its lowest 50 atoms held, in a cell of 1.75 nm² by 27.5 Å, with a dipole correction. Its k-mesh is 2×2 shifted for structures and 3×3 for energies, which are extrapolated from a Gaussian smearing of 0.2 eV. Each energy had a search for lower electronic states. rev-vdW-DF2's also tested for a magnet, and the other methods have spin only where it found one. In a bond or a structure the slab's atoms are marked (s) and the layer's (l), and z is from the slab's highest atom under the layer alone. Atoms count as bonded within 1.22 times the sum of their covalent radii plus 0.1 Å, and hollows of different stacking aren't told apart. Wavenumbers are with the slab held still, so by the reduced mass the stretch of a bond to one of its atoms is too low, by up to about half where that atom is much the lighter. The layer is held still too, so the stretch of a heavy atom's bond to one of its light atoms can be several times too low. The layer's copies are spectators, and whatever the equation names is added to them. Every structure has that same count, which stay whole on the slab but are arranged anew, and its energy is taken against the layer alone, as its own search arranged it, which needn't be the lowest way. What is added can squeeze the spectators into the rest of a small cell, which can cost more than on a wide face at this coverage. Only a metal atom that is added, bare or in a complex, may bond to spectators, and not if one of its ligands is their like. Any other bond to one counts as another species, and so as another step. Whether such a layer would form, or last at a process's temperature, isn't tested here. Each reactant and product is at its lowest found, in a cell of its own with the whole layer. But MoCp2Cl2* was sought by landing the free molecule, so a lower form may lie behind a barrier. A path may pass through such a form, and the values still count from the given one.", "the_layer_alone_in_rev-vdW-DF2": {"copies_by_their_bonds": {"C to 1 Mo; C to 3 Mo; H to 1 Mo": 3, "C to 1 Mo; C to 3 Mo; H to 1 Mo (×2)": 2, "C to 1 Mo; C to 3 Mo; H to 1 Mo (×3)": 1}}, "search": "The learned potential PET-MAD began 32 scans, tried tops in 64 further arrangements of the spectators, and refined the lowest. DFT tried 4 of its lowest paths, and a lower one may exist. Moves between sites, of the spectators too, are taken to be faster than the step.", "known_errors": ["Against 15 barriers of small molecules on Ru, Rh, Ir and NiAl, derived from measurements (three are those of functionals that match molecular beams, one of them RPBE), the mean absolute error was 0.41 eV (46% of the mean size) in rev-vdW-DF2, 0.50 (55%) in r²SCAN+rVV10, 0.35 (39%) in optB88-vdW and 0.16 (18%) in RPBE. On average rev-vdW-DF2 put the 7 from the gas 0.56 eV (77%) too low, the 5 splittings on the surface 0.29 eV (31%) too low and the 3 recombinations 0.28 eV (22%) too high. In rev-vdW-DF2, 29 differences between them of over 0.2 eV (0.87 on average) were 58% off, and 86% had the right sign. So rev-vdW-DF2 missed our pass mark (0.2 eV and 25%, with differences under 50% off and 85% right in sign). RPBE met it. Trends between faces are barely tested. No measured case had a halogen, a precursor or a large ligand, or was on Mo or a silicide.", "In all 26 whole reactions that were checked against tabulated enthalpies (of metal halides, carbonyls and RuO₄), all four methods put the way from the gaseous precursor to the film too far uphill, by a mean 1.6 to 1.9 eV a molecule (47% to 57% of the mean size). Their spread doesn't show this error, and how it's shared among the steps is unknown.", "That check is of clean faces. Among spectators only two values were checked, water's binding among O on Ru and CO's barrier to burning among O on Rh (with 0.44 of a layer, against the measured 0.5), and the mean absolute error was 0.18 eV (20% of the mean size) in rev-vdW-DF2, 0.33 (37%) in r²SCAN+rVV10, 0.18 (21%) in optB88-vdW and 0.27 (30%) in RPBE. These are too few for a pass.", "A lower arrangement may exist. A fragment that is no step's reactant has seldom had such a start.", "Of 161 random states and tops on covered faces, a search twice as long from another seed found one lower by over 0.1 eV for 29 (18%), by 1.12 eV at most, and only a higher one for 25. It found one for 1 of the 2 that had none.", "In 14 random cases with no spin in the narrower cells, VASP's r²SCAN+rVV10 gave the saddles' heights over their two ends within 0.008 eV of this program's on average (1.0% of their mean size), and 0.04 eV at worst."], "outcome": "On the lowest proposed path DFT couldn't converge this step's saddle, so the barrier is only an estimate, which may be too high or too low. The top is no stationary point: DFT relaxed it with its reacting coordinates held where PET-MAD's path was highest, and with springs on any other bond within the adsorbate that was about to part. ", "in_rev-vdW-DF2": {"apart": {"MoCp2Cl2*": "C to 2 Mo (×4); C to 1 Mo; H to 1 Mo; Cl to 1 Mo"}, "at_the_top": {"bonds_to_the_slab_Å": {"C2–Mo(s)": [2.35, 2.55], "C4–Mo(s)": [2.31, 2.57], "C6–Mo(s)": [2.34, 2.54], "C8–Mo(s)": [2.22], "C10–Mo(s)": [2.4, 2.56], "Cl22–Mo(s)": [2.6]}, "own_bonds_Å": {"C2–C4": 1.5, "C4–C6": 1.48, "C6–C8": 1.45, "C2–C10": 1.48, "C8–C10": 1.45, "Mo1–C12": 2.27, "Mo1–C14": 2.28, "C12–C14": 1.42, "Mo1–C16": 2.23, "C14–C16": 1.43, "Mo1–C18": 2.27, "C16–C18": 1.45, "Mo1–C20": 2.26, "C12–C20": 1.44, "C18–C20": 1.43, "Mo1–Cl22": 2.46, "Mo1–Cl23": 2.37}, "bader_charge_e": -1.58, "bader_charges_e": {"Mo1": 1.22, "C2": -0.26, "C4": -0.25, "C6": -0.26, "C8": -0.22, "C10": -0.24, "C12": -0.13, "C14": -0.12, "C16": -0.15, "C18": -0.16, "C20": -0.14, "Cl22": -0.66, "Cl23": -0.64}, "work_function_eV": {"the_layer_alone": 3.22, "with_it": 3.42}, "moment_of_the_cell_μB": 2.15, "wavenumbers_cm-1": "47i 8 33 39 56 62 72 94 109 122 136 165 171 186 254 259 292 303 330 338 373 544 547 558 568 630 694 709 716 735 746 756 767 781 808 831 835 856 858 896 904 960 968 975 1006 1019 1035 1042 1090 1191 1210 1236 1247 1291 1308 1321 1345 1381 1392 3016 3021 3029 3032 3038 3126 3128 3139 3143 3151", "to_the_nearest_spectators_Å": ["H9–H(l) 2.28", "H3–H(l) 2.50", "Cl22–H(l) 2.63"], "structure_Å": "Mo1 0.00 0.00 4.67; C2 4.07 1.13 1.93; H3 4.94 1.42 2.52; C4 2.87 2.03 1.93; H5 2.89 2.95 2.52; C6 1.69 1.15 1.99; H7 0.73 1.51 2.39; C8 2.11 -0.23 2.20; H9 1.51 -0.99 2.69; C10 3.55 -0.26 2.04; H11 4.14 -1.08 2.46; C12 -0.45 -0.88 6.71; H13 -1.26 -0.50 7.32; C14 0.89 -0.41 6.72; H15 1.28 0.40 7.33; C16 1.62 -1.12 5.71; H17 2.68 -1.00 5.48; C18 0.73 -2.10 5.13; H19 0.99 -2.83 4.37; C20 -0.56 -1.92 5.73; H21 -1.46 -2.49 5.50; Cl22 -1.20 -0.30 2.55; Cl23 -0.25 2.35 4.76; Mo(s) 4.74 -0.34 -0.04; Mo(s) 3.88 2.20 -0.15; Mo(s) 1.23 2.21 -0.05; Mo(s) 2.03 -0.36 -0.02; Mo(s) -0.74 -0.37 -0.01; H(l) 0.61 -2.97 1.99; H(l) 6.93 2.83 1.96; H(l) -2.62 -2.45 1.97"}}, "notes": ["The clean face's top is no saddle."], "doubts": ["The barrier to getting through the layer from the gas has no estimate here, and may be what limits this step.", "Some of these results are doubtful; see the notes after them."], "notes_on_the_results": {"doubts": ["In rev-vdW-DF2 1 of 6 starts of MoCp2Cl2* didn't stay as they were. The lowest of those became MoH(cyclo[CCHCHCHCH])CpCl* + Cl*, 1.99 eV below the given state, which may be short-lived.", "On PET-MAD 6 of 56 starts of MoCp2Cl2* broke up, so it may split where it reaches the slab, as most of those starts put it in a ready hole in the layer. Its state is only the lowest that stayed whole.", "In rev-vdW-DF2 1 of 5 starts of MoCp2Cl2* on the clean face didn't stay as they were. The lowest of those became Mo(cyclo[CCHCHCHCH])CpCl* + Cl* + H*, 3.15 eV below the given state, which may be short-lived.", "On PET-MAD 28 of 64 starts of MoCp2Cl2* on the clean face broke up, so it may split as it lands. Its state is only the lowest that stayed whole."]}, "run_times": ["a search for a fragment's layers with the learned potential PET-MAD (233 atoms): 8,988 s on 16 vCPUs (AMD EPYC).", "anneals by molecular dynamics, and relaxations with a learned potential, and not DFT (142 atoms): 58 s on one shared H100.", "relaxations with a learned potential, and not DFT (142 atoms): 1 s on one shared H100.", "rev-vdW-DF2 relaxation of a slab in our DFT code, 4 runs (142 atoms): 191 to 238 s each on 16 vCPUs (AMD EPYC).", "rev-vdW-DF2 single point on a slab in our DFT code, with a search for lower electronic states, 2 runs (142 atoms): 90 to 806 s each on 16 vCPUs (AMD EPYC).", "a search for a fragment's poses with the learned potential PET-MAD (123 atoms): 696 s on 16 vCPUs (AMD EPYC).", "a search for a step's saddles with the learned potential PET-MAD, 2 runs (123 to 165 atoms): 3,823 to 6,213 s each on 16 vCPUs (AMD EPYC, Intel Xeon).", "a search for a fragment's poses among spectators with the learned potential PET-MAD (165 atoms): 1,153 s on 16 vCPUs (AMD EPYC).", "rev-vdW-DF2 search for a saddle and its ends in our DFT code, with the learned potential PET-MAD choosing the steps (165 atoms): 22,974 s on 16 vCPUs (Intel Xeon).", "a run of our DFT code that needed more memory (142 atoms): 438 s on 16 vCPUs (AMD EPYC).", "rev-vdW-DF2 single point on a slab in our DFT code, with a search for lower electronic states, 2 runs (142 to 165 atoms): 278 to 542 s each on 32 vCPUs (AMD EPYC).", "r²SCAN+rVV10 single point on a slab in our DFT code, with a search for lower electronic states (142 atoms): 502 s on 16 vCPUs (AMD EPYC).", "optB88-vdW single point on a slab in our DFT code, with a search for lower electronic states (142 atoms): 176 s on 16 vCPUs (AMD EPYC).", "RPBE single point on a slab in our DFT code, with a search for lower electronic states (142 atoms): 120 s on 16 vCPUs (AMD EPYC).", "r²SCAN+rVV10 single point on a slab in our DFT code, with a search for lower electronic states (165 atoms): 360 s on 32 vCPUs (AMD EPYC).", "optB88-vdW single point on a slab in our DFT code, with a search for lower electronic states (165 atoms): 204 s on 32 vCPUs (AMD EPYC).", "RPBE single point on a slab in our DFT code, with a search for lower electronic states (165 atoms): 265 s on 32 vCPUs (AMD EPYC).", "rev-vdW-DF2 force constants of an adsorbate by finite differences in our DFT code, 4 runs (165 atoms): 3,969 to 9,832 s each on 16 vCPUs (Intel Xeon)."]}